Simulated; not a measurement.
{"formula": "MnSc2PuO8", "space_group": "Cmmm", "property": "band gap", "method": {"name": "HSE06, without phonons or spin–orbit coupling", "program": "dft", "known_error": "We have no test on such magnets, and in our tests on four magnetic dioxides of actinides HSE06 missed the measured gap by 0.3 eV on average."}, "notes": ["The least direct gap is taken within one spin.", "HSE06 can hold up moments and open a false gap in a compound that is really a metal, as many with one d electron or a mixed valence are.", "Spin–orbit coupling, which is left out, splits a partly filled f shell, and may change this gap markedly.", "Coordinates of k are in the reciprocal axes of the conventional cell.", "The remaining notes are on the crystal's structure and ground state.", "A partly filled 5f shell has several states in r²SCAN, and a calculation can end in one that is up to 0.1 eV per atom above the lowest, with another gap and another ranking of the magnetic orders.", "r²SCAN puts the filled 5f levels of plutonium too high and the empty ones too low, so the real gap may be much wider than r²SCAN's, as it was by 1.5 to 2 eV in our tests of three dioxides.", "r²SCAN can choose the wrong magnetic order, or give one to a crystal that really has none."], "caution": "The crystal's structure or ground state is in some doubt; see the notes after the results.", "structure": {"cell": {"a": 6.572, "b": 6.77, "c": 6.348}, "sites": [["Mn", "2a", 0, 0, 0], ["Sc", "4l", 0, 0.5, 0.231], ["Pu", "2d", 0, 0, 0.5], ["O", "4g", 0.2876, 0, 0], ["O", "4h", 0.3038, 0, 0.5], ["O", "8n", 0, 0.1834, 0.2313]], "relaxed_in": "r²SCAN", "starting_structure": "a calculated one from the Alexandria database"}, "values": {"band_gap_eV": 1.73, "gap_type": "indirect", "valence_top_at": "Γ", "conduction_bottom_at": "zone-boundary point k = (0, 1, 0.5)", "least_direct_gap_eV": 2.04, "least_direct_gap_at": "zone-boundary point k = (0, 1, 0.5)", "band_gap_with_spin_orbit_eV": null}, "ground_state": {"method": "r²SCAN", "program": "dft", "energy_above_hull_meV_per_atom": 89, "band_gap_eV": 0.51, "band_gap_with_spin_orbit_eV": 0.54, "magnetic_order": "ferromagnetic"}, "notes_on_the_results": {"notes": ["Both edges belong to the majority spin.", "HSE06 with spin–orbit coupling isn't set up here for magnets. The change that the coupling makes in r²SCAN would leave a gap of 1.76 eV, but what it does to this partly filled shell there needn't hold in HSE06.", "The remaining notes are on the crystal's structure and ground state.", "The ground state's moments on plutonium are the spins alone, without the orbital moments that spin–orbit coupling brings. The real moments on plutonium, and their order, may be quite different, or they may vanish."]}, "run_times": {"this_property": ["HSE06 single point with band energies, 2 runs (12 atoms, 64 k-points, bands at 4 k-points, spin-polarised): 4.2 to 15 min each on 16 vCPUs (Intel Xeon).", "PBEsol+U single point, 8 runs (12 atoms, 3×3×3 k-mesh, spin-polarised): 10 to 57 s each on 4 vCPUs (Intel Xeon), summing to 3.5 min.", "PBEsol+U search for the lowest filling of the orbitals (12 atoms, 3×3×3 k-mesh, spin-polarised, light settings): 2.0 min on 4 vCPUs (Intel Xeon).", "Together these used 5.4 vCPU-hours."]}}